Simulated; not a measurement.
{"formula": "Lu3AlO6", "space_group": "Cmc2_1", "property": "second-order optical susceptibility", "method": {"name": "r²SCAN perturbation theory to third order, for the electrons at low frequency with the ions held", "program": "The DFT code, with our own scripts for the figures over directions", "known_error": "In our tests on 17 crystals with gaps over 1.5 eV in r²SCAN, a main entry was typically 15% from the one measured with infrared light and at worst 3 times it, in NaNO₂, and small entries were far rougher."}, "notes": ["The response has local fields but no excitons, and keeps r²SCAN's own gap, which is about 4.7 eV on its k-mesh, though a mesh can miss the band edges.", "d is half of χ⁽²⁾, in Voigt's notation with x, y and z along a, b and c. Symmetry, and Kleinman's at low frequency, gives the entries that aren't listed, and all change sign in the inverted crystal.", "A powder's d is Kurtz and Perry's root mean square over orientations, which ignores phase matching. The largest d is a size, without its sign.", "Miller's ratio is the powder's d over the cube of the mean linear susceptibility.", "The remaining notes are on the crystal's structure and ground state.", "The gap in r²SCAN is typically 20 to 30% too narrow, by our tests."], "structure": {"cell": {"a": 8.642, "b": 10.806, "c": 5.269}, "sites": [["Lu", "4a", 0, 0.1023, 0], ["Lu", "8b", 0.192, 0.3947, 0.0486], ["Al", "4a", 0, 0.3049, 0.5818], ["O", "4a", 0, 0.2852, 0.2499], ["O", "4a", 0, 0.4572, 0.7091], ["O", "8b", 0.1553, 0.2367, 0.7508], ["O", "8b", 0.1609, 0.0178, 0.2749]], "relaxed_in": "r²SCAN", "starting_structure": "a calculated one from the Materials Project"}, "values": {"powder_d_pm_per_V": 0.51, "largest_d_with_pump_and_harmonic_polarised_alike_pm_per_V": 0.89, "light_polarised_for_that_d": "along c", "d_pm_per_V": {"d33": -0.89, "d31": 0.63, "d32": 0.28}, "refractive_indices_for_light_polarised": {"along a": 1.949, "along b": 1.931, "along c": 1.95}, "miller_ratio_pm_per_V": 0.024}, "ground_state": {"method": "r²SCAN", "program": "dft", "energy_above_hull_meV_per_atom": 30, "magnetic_order": "none"}, "run_times": {"this_property": ["r²SCAN DFPT Raman tensors and χ⁽²⁾ with their ground state (20 atoms, 3×3×3 k-mesh, 80-point k-mesh for the density and further k-points of its own for the field's response): 86 s on 16 vCPUs (AMD EPYC)."]}}